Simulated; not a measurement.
{"formula": "Rb3Br2Cl", "space_group": "P-3m1", "property": "spin–orbit splittings at the band edges", "method": {"name": "r²SCAN with spin–orbit coupling", "program": "dft", "known_error": "In our tests on 11 semiconductors with no atom heavier than tellurium, r²SCAN's split-off energies were typically 5% under the measured ones (in Carrier and Wei, arXiv:cond-mat/0403409), while its gaps are usually too narrow, and its spin splittings have had only one test against measurement (Sakano et al., arXiv:1205.3005)."}, "notes": ["The bands, and so the gap, were made self-consistent with spin–orbit coupling, with no atom moved.", "The crystal has an inversion, which with time reversal keeps every level twofold, so no band's spins are split.", "The remaining notes are on the crystal's structure and ground state.", "The gap of a halide in r²SCAN+rVV10 is typically 25 to 35% too narrow, by our tests."], "structure": {"cell": {"a": 4.769, "c": 11.686}, "sites": [["Rb", "1a", 0, 0, 0], ["Rb", "2d", "1/3", "2/3", 0.3443], ["Br", "2d", "1/3", "2/3", 0.8277], ["Cl", "1b", 0, 0, 0.5]], "relaxed_in": "r²SCAN+rVV10", "starting_structure": "a calculated one from the Open Quantum Materials Database"}, "values": {"r²SCAN_gap_without_the_coupling_eV": 5.06, "r²SCAN_gap_with_the_coupling_eV": 4.91, "valence_top_at": "Γ", "conduction_bottom_at": "Γ", "valence_spin_splitting_meV": 0, "valence_spin_splitting_coefficient_α_eV_Å": 0, "conduction_spin_splitting_meV": 0, "conduction_spin_splitting_coefficient_α_eV_Å": 0}, "ground_state": {"method": "r²SCAN+rVV10", "program": "dft", "energy_above_hull_meV_per_atom": 6, "magnetic_order": "none"}, "notes_on_the_results": {"notes": ["Without the coupling, neither edge is a threefold level that lies clear of the other bands, so no split-off energy is given."]}, "run_times": {"this_property": ["r²SCAN single point, 2 runs (6 atoms): 3 s (50 k-points) and 6 s (243 k-points) on 4 vCPUs (Intel Xeon).", "r²SCAN single point with band energies, 2 runs (6 atoms, 50 k-points): 4 s (bands at 3 k-points) and 11 s (bands at 51 k-points) on 4 vCPUs (Intel Xeon).", "r²SCAN+SOC single point with band energies (6 atoms, 50 k-points, with a search for the band edges over many further k-points): 9 s on 16 vCPUs (Intel Xeon).", "Together these used 4.0 vCPU-minutes."]}}